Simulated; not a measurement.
{"material": "amorphous Si₆₆C₂₉O₅ at 2.501 g/cm³", "family": "covalent amorphous films", "design": {"base": "Si", "second": "O", "second_percent": 5, "third": "C", "third_percent": 29, "fourth": null, "fourth_percent": 0, "packing": 101}, "nominal_atomic_percent": {"C": 29.0, "O": 5.0, "Si": 66.0}, "method": "One cell of this glass, which learned potentials quenched from the melt and DFT then relaxed. One cell's values scatter about the glass's. Springs hindered gas molecules from forming while it was hot, and O from bonding to C or H. The density is an input. So fast a quench leaves far more dangling bonds than a real film has, and the composition may really crystallise or unmix. VASP then calculated the cells in r²SCAN+rVV10 at one k-point, without spin. A cell counts as relaxed if no force is over 0.15 eV/Å. A learned potential proposes how the ions follow a strain or a field, and directions in which it slides are pinned. That can leave one cell's modulus a fifth too high. The moduli are Voigt's averages, an upper bound. Neighbours are counted within 0.4 Å of the sum of their covalent radii but not across four-membered rings, and their means are over the atoms other than hydrogen. The mean bond length averages each kind of bond's median, and leaves out bonds to hydrogen. The formation energy is from the elements' crystals and molecules, whose runs had their own cutoff and k-meshes, with no correction. The electrons' responses are plain r²SCAN's. The spectrum is of independent electrons on a finer mesh, with the empty bands raised by HSE06's shift. The index is at 633 nm, from ε∞ in a finite field, with that spectrum's dispersion. A defect's absorption can pull a cell's index below √ε∞.", "check_against_measurements": {"summary": "Against measurements on deposited films, at their measured densities, this method's mean error, and its root-mean-square error in a change, were: Young's modulus 15% high and 31% (9 cases, and 4 with no value); index 31% high and 76% (10 cases, and 7 with no value); dielectric constant κ 4% low and 23% (13 cases, and 1 with no value). Over amorphous materials of all sorts, they were 1% high and 2% for 50 bond lengths, and 1% high and 13% for 53 coordination numbers. The index did no better than predicting no change. No formation energy or thermal conductivity was compared.", "properties": {"Young's modulus": {"bar": "missed, with an error in a change of 31%, against a bar of 22% and 143% for predicting no change", "least_change_taken_as_resolved": "37%"}, "dielectric constant κ": {"bar": "missed, with an error in a change of 23%, against a bar of 15% and 40% for predicting no change", "least_change_taken_as_resolved": "27%"}, "mean bond length": {"bar": "missed, with an error in a change of 2.7% among films, against a bar of 2% and 22% for predicting no change", "least_change_taken_as_resolved": "4%"}, "mean coordination number": {"bar": "missed, with an error in a change of 13% (15% among films), against a bar of 10% and 69% for predicting no change", "least_change_taken_as_resolved": "17%"}}, "failed": {"refractive index": "an error in a change of 76%, against a bar of 3.5% and 18% for predicting no change"}}, "atoms_in_the_cell": {"C": 29, "O": 5, "Si": 66}, "density_g_per_cm3": 2.501, "youngs_modulus_gpa": 174.436, "mean_coordination": 3.82, "mean_bond_length_angstrom": 2.077, "formation_energy_ev_per_atom": -0.0, "pressure_gpa": -5.504, "bulk_modulus_gpa": 89.863, "shear_modulus_gpa": 74.135, "failures": [], "structure_from_the_learned_potential": {"cubic_cell_side_angstrom": 11.485, "positions_angstrom": {"C": [[11.322, 10.15, 1.134], [7.452, 3.444, 1.474], [4.881, 9.063, 9.74], [7.943, 11.307, 6.172], [0.22, 3.308, 8.626], [9.92, 10.167, 9.913], [11.199, 1.313, 11.012], [8.99, 3.219, 10.372], [4.267, 11.398, 3.018], [2.209, 2.373, 4.117], [4.096, 0.242, 8.477], [3.93, 9.071, 1.173], [3.666, 8.762, 4.421], [2.151, 10.532, 10.533], [2.215, 9.417, 7.277], [7.0, 11.218, 9.15], [5.157, 1.39, 5.537], [6.696, 5.115, 9.227], [2.859, 2.732, 7.127], [8.311, 0.535, 0.639], [4.698, 2.634, 1.731], [2.878, 0.023, 5.749], [5.319, 9.863, 6.525], [2.076, 0.867, 1.445], [0.962, 0.317, 8.046], [6.024, 2.343, 10.446], [2.624, 2.13, 10.111], [4.834, 0.184, 11.413], [9.66, 1.205, 8.102]], "O": [[6.223, 7.553, 2.194], [7.217, 2.375, 8.049], [10.322, 10.094, 7.143], [8.873, 8.567, 5.5], [8.144, 8.986, 7.999]], "Si": [[9.758, 2.161, 6.344], [2.809, 3.972, 10.664], [6.389, 2.502, 2.726], [2.377, 10.736, 8.685], [0.088, 6.849, 8.693], [7.871, 5.182, 2.057], [0.13, 8.181, 3.891], [10.664, 11.165, 8.374], [8.332, 5.535, 4.36], [0.65, 4.787, 9.754], [3.869, 4.317, 7.374], [3.26, 9.817, 2.803], [5.805, 3.447, 0.47], [4.833, 4.973, 5.367], [6.003, 10.598, 3.232], [3.513, 9.812, 6.008], [2.127, 7.632, 7.8], [7.966, 3.742, 5.986], [6.553, 6.532, 5.594], [1.013, 9.21, 11.4], [3.535, 1.027, 4.382], [10.36, 2.274, 9.501], [1.558, 2.432, 2.374], [1.121, 10.891, 2.351], [4.359, 1.366, 9.992], [2.856, 7.669, 0.457], [8.119, 9.759, 9.483], [5.991, 2.96, 4.979], [10.243, 8.841, 2.068], [7.643, 5.557, 7.53], [7.269, 3.309, 9.462], [6.178, 11.25, 5.567], [2.583, 5.813, 5.949], [7.876, 0.84, 7.906], [10.247, 4.551, 11.175], [9.226, 6.588, 0.369], [11.265, 3.837, 6.844], [6.676, 0.575, 10.91], [5.792, 8.952, 1.463], [10.082, 5.951, 7.144], [1.86, 3.395, 5.599], [3.941, 10.091, 11.093], [11.339, 10.64, 4.392], [4.026, 0.902, 1.478], [4.676, 5.218, 9.373], [5.383, 10.347, 8.398], [8.727, 2.41, 0.625], [5.544, 8.656, 5.012], [10.669, 8.361, 10.27], [10.135, 11.253, 0.018], [3.456, 6.063, 2.107], [6.496, 8.548, 10.67], [9.213, 0.441, 4.735], [1.241, 10.923, 6.334], [7.789, 0.502, 2.577], [3.775, 7.474, 9.612], [1.645, 2.13, 8.454], [7.06, 6.277, 10.76], [8.791, 9.683, 6.667], [5.832, 6.054, 1.485], [3.195, 3.833, 1.539], [9.828, 7.202, 5.155], [2.551, 7.256, 4.08], [3.859, 1.165, 6.865], [1.581, 0.862, 11.131], [10.995, 2.662, 1.028]]}}, "structure_relaxed_by_dft": {"cubic_cell_side_angstrom": 11.485, "positions_angstrom": {"C": [[11.299, 10.1, 1.104], [7.423, 3.356, 1.464], [4.911, 9.057, 9.777], [7.944, 11.313, 6.163], [0.229, 3.326, 8.631], [9.932, 10.187, 9.871], [11.205, 1.323, 11.007], [9.012, 3.27, 10.388], [4.265, 11.387, 3.024], [2.194, 2.352, 4.132], [4.096, 0.232, 8.489], [3.903, 9.063, 1.179], [3.646, 8.76, 4.419], [2.16, 10.54, 10.529], [2.231, 9.416, 7.286], [6.988, 11.233, 9.151], [5.168, 1.37, 5.535], [6.757, 5.172, 9.302], [2.872, 2.721, 7.147], [8.315, 0.532, 0.621], [4.643, 2.645, 1.744], [2.877, 0.029, 5.755], [5.323, 9.844, 6.541], [2.057, 0.847, 1.457], [0.959, 0.322, 8.037], [6.022, 2.358, 10.444], [2.627, 2.127, 10.123], [4.84, 0.192, 11.423], [9.653, 1.229, 8.101]], "O": [[6.109, 7.466, 2.236], [7.218, 2.412, 8.071], [10.316, 10.104, 7.126], [8.869, 8.563, 5.501], [8.135, 8.986, 7.997]], "Si": [[9.75, 2.171, 6.337], [2.838, 3.978, 10.655], [6.315, 2.466, 2.736], [2.378, 10.747, 8.686], [0.182, 6.836, 8.603], [7.554, 5.017, 2.2], [0.096, 8.201, 3.842], [10.667, 11.186, 8.356], [8.378, 5.516, 4.347], [0.686, 4.807, 9.759], [3.916, 4.297, 7.38], [3.24, 9.822, 2.799], [5.766, 3.454, 0.474], [4.868, 4.98, 5.368], [5.996, 10.58, 3.204], [3.506, 9.825, 6.011], [2.221, 7.604, 7.762], [7.975, 3.762, 5.984], [6.603, 6.508, 5.602], [1.003, 9.209, 11.347], [3.537, 1.024, 4.388], [10.369, 2.297, 9.507], [1.541, 2.42, 2.39], [1.091, 10.86, 2.341], [4.358, 1.365, 9.993], [2.791, 7.682, 0.425], [8.126, 9.783, 9.473], [6.005, 2.954, 4.992], [10.179, 8.734, 2.002], [7.683, 5.589, 7.563], [7.293, 3.34, 9.495], [6.178, 11.224, 5.579], [2.649, 5.792, 5.938], [7.865, 0.863, 7.92], [10.298, 4.621, 11.216], [9.499, 6.891, 0.14], [11.29, 3.813, 6.824], [6.661, 0.586, 10.914], [5.754, 8.885, 1.51], [10.123, 5.934, 7.115], [1.874, 3.371, 5.623], [3.941, 10.101, 11.109], [11.354, 10.638, 4.412], [4.008, 0.898, 1.485], [4.706, 5.234, 9.387], [5.386, 10.343, 8.42], [8.751, 2.404, 0.622], [5.512, 8.62, 5.055], [10.742, 8.378, 10.11], [10.15, 11.243, 0.001], [3.314, 6.083, 2.068], [6.534, 8.582, 10.734], [9.217, 0.454, 4.734], [1.244, 10.927, 6.346], [7.763, 0.505, 2.55], [3.794, 7.47, 9.63], [1.646, 2.13, 8.463], [7.175, 6.322, 10.909], [8.784, 9.686, 6.663], [5.679, 5.995, 1.453], [3.124, 3.843, 1.533], [9.846, 7.222, 5.144], [2.513, 7.25, 4.081], [3.863, 1.15, 6.882], [1.585, 0.862, 11.136], [10.995, 2.683, 1.044]]}}, "run_times": ["melt and quenches on learned NEPs in LAMMPS, and an anneal on PET-MAD-S 1.6, 6 runs (100 atoms): 5,786 to 7,312 s each on 4 vCPUs (AMD EPYC).", "r²SCAN+rVV10 relaxation in VASP, 6 runs (100 atoms): 434 to 1,703 s each on 16 vCPUs (AMD EPYC, Intel Xeon).", "r²SCAN response to a field in VASP, with no result, 2 runs: 58 to 89 s each on 16 vCPUs (AMD EPYC).", "r²SCAN+rVV10 elastic constants in VASP, 6 runs (100 atoms): 868 to 1,267 s each on 16 vCPUs (AMD EPYC).", "HSE06 levels in VASP, 4 runs (100 atoms): 110 to 662 s each on 16 vCPUs (AMD EPYC).", "r²SCAN optical spectrum in VASP, 4 runs (100 atoms): 421 to 602 s each on 16 vCPUs (AMD EPYC, Intel Xeon).", "r²SCAN response to a field in VASP, 2 runs (100 atoms): 1,291 to 2,496 s each on 16 vCPUs (AMD EPYC).", "r²SCAN+rVV10 force constants in VASP, 2 runs (100 atoms): 551 to 700 s each on 16 vCPUs (AMD EPYC)."]}